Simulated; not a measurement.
{"title": "Co-reactant's ligand exchange, on β-Si₃N₄(0001) with 6.0 NH₂ and 6.0 NH per nm²: first AlMe₂Cl monomer binds at N–H and loses Me as CH₄; and in this step NH₃ replaces the grafted group's Me with NH₂, releasing CH₄", "sort": "co-reactant's ligand exchange", "process": "Steps of this sort occur in a co-reactant's half-cycle of atomic layer deposition. These molecules and this surface are one of many combinations that were calculated for comparison, and need not be a working process.", "equation": "N–AlMeCl* + NH₃ → N–AlCl(NH₂)* + CH₄", "notation": "A star marks what is bound to the surface. The atoms before a grafted atom count the surface's hydrogens that its ligands have taken, and it may be bonded to more. Me is methyl.", "surface": "β-Si₃N₄(0001) with 6.0 NH₂ and 6.0 NH per nm², carrying the product of N–H* + AlMe₂Cl → N–AlMeCl* + CH₄. Its Al atom is bonded to one N and two NH₂ of the face's own", "molecules": ["AlMe₂Cl, chlorodimethylaluminium (DMAC)", "NH₃, ammonia", "CH₄, methane"], "series": [{"series": "on several surfaces: first AlMe₂Cl monomer binds at X–H and loses Me as CH₄; and in this step NH₃ replaces the grafted group's Me with NH₂, releasing CH₄", "what_changes": "the surface", "here": "β-Si₃N₄(0001) with 6.0 NH₂ and 6.0 NH per nm²"}, {"series": "on β-Si₃N₄(0001) with 6.0 NH₂ and 6.0 NH per nm²: first a precursor of Al binds at N–H and loses Me as CH₄; and in this step NH₃ replaces the grafted group's Me with NH₂, releasing CH₄", "what_changes": "the rest of the precursor", "here": "AlMe₂Cl monomer"}, {"series": "on β-Si₃N₄(0001) with 6.0 NH₂ and 6.0 NH per nm²: first AlMe₂Cl monomer binds at N–H and loses Me as CH₄; and in this step HY replaces the grafted group's Me with Y, releasing CH₄", "what_changes": "the molecule HY", "here": "NH₃"}, {"series": "on β-Si₃N₄(0001) with 6.0 NH₂ and 6.0 NH per nm²: first AlMe₂Cl monomer binds at N–H and loses Me as CH₄; and in this step NH₃ replaces the grafted group's Me with NH₂, releasing CH₄, with or without a helper, whose own adsorption counts in energies from the gas", "what_changes": "the helping molecule", "here": "none"}], "method": {"slab": "The slab was cut from the bulk crystal, with five atomic planes. Its lowest layers are held at the bulk's places, and their cut bonds are capped with H. Its top was annealed with the learned potential PET-MAD-S 1.6, and r²SCAN+rVV10 then chose among several forms. The cell has r²SCAN+rVV10's own lattice constants. The crystal's own narrow channels run straight through the slab, to its held back. For this record DFT relaxed all but the 60 held atoms of the slab's 164 (AlSi₄₅CH₄₇N₆₉Cl), in a periodic cell of 13.16 by 13.16 Å at 120° (1.50 nm²) that is 25 Å high.", "dft": "Plane-wave PAW DFT in our DFT code, with a cutoff of 510 eV (around which the plane waves fade out), the Γ point alone, Gaussian smearing of 0.01 eV and a dipole correction. Each gas is one molecule in a box, at the same cutoff. Structures were converged on r²SCAN+rVV10's own forces, to 0.03 eV/Å unless a doubt says otherwise, by our optimiser, in which a learned potential only chooses the next point. Each energy is then a single point with a search for lower electronic states, magnetic ones included. The values in HSE06-D3(BJ), rev-vdW-DF2, RPBE and ωB97M-V are such single points on r²SCAN+rVV10's structures, and not those methods' own minima or saddles. RPBE has no dispersion term, so can put a state that dispersion binds, as it does a large adsorbed molecule, far too high.", "search": "Paths were searched with the potential PET-MAD (PET-MAD-S 1.6, learned from r²SCAN without spin), with D3(BJ) added. From 3 choices of reacting atoms it relaxed 196 poses with the bonds half made, tried to climb from 32 of them to saddles, and drove the bonds from 20 other starts, and found 27 paths, repeats included. The choices were of these sorts: at the grafted Al, with the molecule's hydrogen going straight to the Me; at the grafted Al, with the molecule's proton passed on by an NH₂ bonded to one Si; at the grafted Al, with the molecule's proton passed on by an NH₂ bonded to one Al and one Si. A second learned potential made 152 further searches for saddles and relaxed 200 poses of the adsorbed gas. 5 of the lowest paths were then tried in DFT. The record gives one that runs downhill from the gas if there is one, and otherwise the lowest, preferring those without side reactions. Each saddle has a negative curvature in DFT, and was followed down on both sides. A lower path, or another reaction altogether, may exist. Any barrier between the gas and the path's start wasn't searched for in DFT.", "clusters": "A value “on a cluster” is the slab's in ωB97M-V, plus the named method's less ωB97M-V's on CH18AlClN4Si2, which is cut from each structure around the reacting atoms, with H on its 8 cut bonds. A gas is its own cluster. Those runs are our DFT code's, all-electron and scalar-relativistic, with the functionals in x2c-TZVPPall with added diffuse functions, and with no counterpoise correction. CCSD(T) is on restricted Hartree–Fock orbitals, with a frozen core and frozen natural orbitals, in x2c-TZVPPall, and MP2 adds the step to x2c-QZVPPall with diffuse functions, without extrapolating. Whatever the cluster leaves out, such as most of a molecule's binding by dispersion, stays the hybrid's. As a test of the cut, the change from r²SCAN+rVV10 to ωB97M-V in the barrier differs by 0.02 eV between cluster and slab, or 2% of that value.", "zero_point_terms": "They are harmonic, from the vibrations of 18 atoms at and around the reacting bonds, with all the others held. Each is for r²SCAN+rVV10's own states, and needn't suit a method whose value is between others.", "warnings": "The optimiser's points go through the program's interface for dynamics, which can warn of a trajectory's energy whenever the search jumps to an unrelated structure. A real change of electronic state at a given structure shows against its single point, and is then listed as a doubt."}, "known_errors": ["This sort of step missed our check against measurements. Against 4 measured apparent activation energies, of silanes with silica's OH and of water with Al–CH₃, with zero-point terms added, r²SCAN+rVV10 was off by 0.27 eV on average (31% of their mean size), and too low in 2. On the same structures the error was 0.26 eV (30%) in HSE06-D3(BJ), 0.28 eV (33%) in rev-vdW-DF2, 0.48 eV (56%) in RPBE. Of 5 differences over 0.3 eV between those cases, r²SCAN+rVV10 had the right sign in 3, and was off by 0.45 eV (55%) on average. One reference was measured in supercritical CO₂, and one is our slope through two measured rates. No barrier of a metal precursor, or on a nitride, was checked. As a rough test of energies, one molecule's ligand exchanges in r²SCAN+rVV10 released this share of a whole cycle's measured heat, which includes the film's condensation: 72% for Al₂O₃.", "In 97 random steps of this kind, searched with one potential, a second search with twice the tries found a path more than 0.1 eV lower, or one with no barrier, in 16, where barriers averaged 0.9 eV. Three slower ones hadn't ended, and neither search can find a mechanism that wasn't among its routes.", "On our structures, mostly of non-metals, VASP's single points repeated 133 of r²SCAN+rVV10's barriers to 0.008 eV on average (1% of their mean size), and 159 reaction energies to 0.012 eV (1%). A finer k-mesh moved such values by under 0.01 eV on average (under 1%), and by 0.17 eV at most.", "Energies are electronic ones, extrapolated to no smearing, with no zero-point, thermal or entropy terms and no spin–orbit coupling. They hold for this slab and coverage, and the slab's size wasn't varied for this case."], "reacting_bonds": {"site_and_mechanism": "at the grafted Al, with the molecule's proton passed on by an NH₂ bonded to one Al and one Si", "bonds_to_form": ["Al159–N165", "H166–N152", "H158–C160"], "bonds_to_break": ["N165–H166", "N152–H158", "Al159–C160"]}, "outcome": "Three saddles were found on the path.", "values": [{"quantity": "barrier", "definition": "The energy of saddle 1 less that of the path's start. It's the path's largest rise from a minimum to a later saddle.", "eV": {"r²SCAN+rVV10": 1.41, "CCSD(T) on a cluster": 1.61, "HSE06-D3(BJ)": 1.49, "rev-vdW-DF2": 1.37, "RPBE": 1.39, "ωB97M-V": 1.61}, "agreement": "The slab's 4 methods with dispersion span 0.24 eV, or 17% of r²SCAN+rVV10's value.", "zero_point_term_to_add_eV": {"r²SCAN+rVV10": -0.12}}, {"quantity": "saddle's energy from the gas", "definition": "The energy of saddle 1 less that of the reactants apart. It's negative where the saddle lies below the gas's level.", "eV": {"r²SCAN+rVV10": 1.02, "CCSD(T) on a cluster": 1.22, "HSE06-D3(BJ)": 1.09, "rev-vdW-DF2": 0.99, "RPBE": 1.25, "ωB97M-V": 1.22}, "agreement": "The slab's 4 methods with dispersion agree on the sign, and span 0.23 eV, or 23% of r²SCAN+rVV10's value. RPBE, without dispersion, has the same sign as r²SCAN+rVV10.", "zero_point_term_to_add_eV": {"r²SCAN+rVV10": -0.05}}, {"quantity": "reverse barrier", "definition": "The energy of saddle 1 less that of intermediate 3. It's the largest such rise on the way back from the path's end.", "eV": {"r²SCAN+rVV10": 2.54, "CCSD(T) on a cluster": 2.7, "HSE06-D3(BJ)": 2.58, "rev-vdW-DF2": 2.43, "RPBE": 2.47, "ωB97M-V": 2.63}, "agreement": "The slab's 4 methods with dispersion span 0.20 eV, or 8% of r²SCAN+rVV10's value.", "zero_point_term_to_add_eV": {"r²SCAN+rVV10": -0.13}}, {"quantity": "adsorption energy", "definition": "The energy of the path's start less that of the reactants apart. It's negative where the gas binds, before it reacts. Only places near the reacting sites were searched.", "eV": {"r²SCAN+rVV10": -0.39, "CCSD(T) on a cluster": -0.39, "HSE06-D3(BJ)": -0.39, "rev-vdW-DF2": -0.37, "RPBE": -0.14, "ωB97M-V": -0.39}, "agreement": "The slab's 4 methods with dispersion agree on the sign, and span 0.02 eV, or 5% of r²SCAN+rVV10's value. RPBE, without dispersion, has the same sign as r²SCAN+rVV10.", "zero_point_term_to_add_eV": {"r²SCAN+rVV10": 0.07}}, {"quantity": "reaction energy", "definition": "The energy of the products apart less that of the reactants apart. It's negative where the step releases energy. The surface after was relaxed from this path's end, and may not be in its lowest form.", "eV": {"r²SCAN+rVV10": -1.02, "CCSD(T) on a cluster": -0.97, "HSE06-D3(BJ)": -0.97, "rev-vdW-DF2": -0.98, "RPBE": -0.92, "ωB97M-V": -0.94}, "agreement": "The slab's 4 methods with dispersion agree on the sign, and span 0.08 eV, or 8% of r²SCAN+rVV10's value. RPBE, without dispersion, has the same sign as r²SCAN+rVV10.", "zero_point_term_to_add_eV": {"r²SCAN+rVV10": 0.01}}, {"quantity": "reaction energy to the lowest product found", "definition": "The same equation's energy, to the lowest product found, which DFT relaxed from a like state that this or another case had reached on the same face. This case's series take this value. In it N152 is bonded to H166, H155, Si93 and Al159; Al159 is bonded to N165, N101, N133, N152 and Cl164; N165 is bonded to H167, H168 and Al159; H166 is bonded to N152.", "eV": {"r²SCAN+rVV10": -1.13, "HSE06-D3(BJ)": -1.06, "rev-vdW-DF2": -1.08, "RPBE": -1.05, "ωB97M-V": -1.07}, "agreement": "The slab's 4 methods with dispersion agree on the sign, and span 0.07 eV, or 6% of r²SCAN+rVV10's value. RPBE, without dispersion, has the same sign as r²SCAN+rVV10."}, {"quantity": "reaction energy before anything leaves", "definition": "The energy of the path's end less that of the reactants apart.", "eV": {"r²SCAN+rVV10": -1.19, "CCSD(T) on a cluster": -1.15, "HSE06-D3(BJ)": -1.15, "rev-vdW-DF2": -1.13, "RPBE": -0.85, "ωB97M-V": -1.12}, "agreement": "The slab's 4 methods with dispersion agree on the sign, and span 0.07 eV, or 6% of r²SCAN+rVV10's value. RPBE, without dispersion, has the same sign as r²SCAN+rVV10.", "zero_point_term_to_add_eV": {"r²SCAN+rVV10": 0.05}}, {"quantity": "desorption energy of what leaves", "definition": "The energy of the products apart less that of the path's end. It includes the surface's relaxation afterwards, and no barrier to it was searched for.", "eV": {"r²SCAN+rVV10": 0.17, "CCSD(T) on a cluster": 0.18, "HSE06-D3(BJ)": 0.18, "rev-vdW-DF2": 0.15, "RPBE": -0.07, "ωB97M-V": 0.18}, "agreement": "The slab's 4 methods with dispersion agree on the sign, and span 0.03 eV, or 18% of r²SCAN+rVV10's value. RPBE, without dispersion, has the opposite sign to r²SCAN+rVV10.", "zero_point_term_to_add_eV": {"r²SCAN+rVV10": -0.04}}], "rate_constants": {"about": "log₁₀ of rates in s⁻¹ over one saddle at one site, by harmonic transition-state theory. Each takes its method's energies, and r²SCAN+rVV10's quantum vibrations of the atoms that the zero-point terms cover, with those under 50 cm⁻¹ raised to that. The spread is that of the methods with dispersion. It isn't the whole error, since tunnelling, other paths, anharmonic motion and the other atoms' entropy are left out. None is given where a barrier is too low for the theory, or from a molecule that the method binds by under 3kT. They haven't been checked against measurements, and aren't rates of growth or etching.", "tables": [{"of": "From the gas over saddle 1. It's for a free site and an ideal gas at 1 Torr, and holds while adsorbed molecules mostly desorb again. None is given where they would mostly fill the site.", "rates": [{"celsius": 100, "log10_per_second": {"r²SCAN+rVV10": -9.9, "CCSD(T) on a cluster": -12.6, "HSE06-D3(BJ)": -10.9, "rev-vdW-DF2": -9.5, "RPBE": -13.0, "ωB97M-V": -12.6}, "spread_in_decades": 3.1}, {"celsius": 200, "log10_per_second": {"r²SCAN+rVV10": -7.0, "CCSD(T) on a cluster": -9.2, "HSE06-D3(BJ)": -7.8, "rev-vdW-DF2": -6.7, "RPBE": -9.5, "ωB97M-V": -9.2}, "spread_in_decades": 2.5}, {"celsius": 300, "log10_per_second": {"r²SCAN+rVV10": -5.2, "CCSD(T) on a cluster": -7.0, "HSE06-D3(BJ)": -5.8, "rev-vdW-DF2": -4.9, "RPBE": -7.2, "ωB97M-V": -6.9}, "spread_in_decades": 2.1}, {"celsius": 400, "log10_per_second": {"r²SCAN+rVV10": -3.8, "CCSD(T) on a cluster": -5.4, "HSE06-D3(BJ)": -4.4, "rev-vdW-DF2": -3.6, "RPBE": -5.6, "ωB97M-V": -5.3}, "spread_in_decades": 1.8}]}, {"of": "From the path's start over saddle 1. The molecule can desorb instead, so this doesn't rank gases by how readily they react.", "rates": [{"celsius": 100, "log10_per_second": {"r²SCAN+rVV10": -5.0, "CCSD(T) on a cluster": -7.6, "HSE06-D3(BJ)": -6.0, "rev-vdW-DF2": -4.3, "RPBE": null, "ωB97M-V": -7.6}, "spread_in_decades": 3.3}, {"celsius": 200, "log10_per_second": {"r²SCAN+rVV10": -1.2, "CCSD(T) on a cluster": -3.3, "HSE06-D3(BJ)": -2.0, "rev-vdW-DF2": -0.7, "RPBE": null, "ωB97M-V": -3.3}, "spread_in_decades": 2.6}, {"celsius": 300, "log10_per_second": {"r²SCAN+rVV10": 1.2, "CCSD(T) on a cluster": -0.5, "HSE06-D3(BJ)": 0.5, "rev-vdW-DF2": 1.6, "RPBE": null, "ωB97M-V": -0.5}, "spread_in_decades": 2.1}, {"celsius": 400, "log10_per_second": {"r²SCAN+rVV10": 2.9, "CCSD(T) on a cluster": 1.4, "HSE06-D3(BJ)": 2.3, "rev-vdW-DF2": 3.3, "RPBE": null, "ωB97M-V": 1.4}, "spread_in_decades": 1.9}]}, {"of": "Backwards from intermediate 3 over saddle 1. The molecule can desorb instead, so this doesn't rank gases by how readily they react.", "rates": [{"celsius": 100, "log10_per_second": {"r²SCAN+rVV10": -20.5, "CCSD(T) on a cluster": -22.6, "HSE06-D3(BJ)": -21.0, "rev-vdW-DF2": -18.9, "RPBE": -19.5, "ωB97M-V": -21.6}, "spread_in_decades": 3.7}, {"celsius": 200, "log10_per_second": {"r²SCAN+rVV10": -13.5, "CCSD(T) on a cluster": -15.2, "HSE06-D3(BJ)": -13.9, "rev-vdW-DF2": -12.3, "RPBE": -12.7, "ωB97M-V": -14.4}, "spread_in_decades": 2.9}, {"celsius": 300, "log10_per_second": {"r²SCAN+rVV10": -9.0, "CCSD(T) on a cluster": -10.3, "HSE06-D3(BJ)": -9.3, "rev-vdW-DF2": -7.9, "RPBE": -8.3, "ωB97M-V": -9.7}, "spread_in_decades": 2.4}, {"celsius": 400, "log10_per_second": {"r²SCAN+rVV10": -5.8, "CCSD(T) on a cluster": -6.9, "HSE06-D3(BJ)": -6.0, "rev-vdW-DF2": -4.9, "RPBE": -5.2, "ωB97M-V": -6.4}, "spread_in_decades": 2.0}]}]}, "notes": ["Where two minima follow each other on the path, the saddle between them wasn't located. They can differ in conformation or in bonding."], "states": {"about": "All of these are r²SCAN+rVV10's, unless a key names another method. An atom's number is its place in the cell, and a bonded neighbour is any atom within about 1.3 times the sum of the covalent radii, which at a saddle can be a mere contact. Energies count from the surface before the step, with any arriving gas far away. An imaginary wavenumber is from DFT's curvature along a direction that the optimiser's model gave, so its size is a lower limit. Stiff vibrations are the harmonic ones above 1300 cm⁻¹, of the atoms around the reacting bonds alone. A slab's gap and edges are those of the whole thin slab at its k-points, surface states and underside included, so they aren't the material's own. Where a molecule has no bound empty level, its LUMO is a state of its box. The dipole is the whole cell's, and is positive where its positive end is on top.", "in_order": [{"state": "the surface before the step", "is": "a minimum", "lengths_Å": {"H158–C160": 2.78, "N152–H158": 1.02, "Al159–C160": 1.99}, "bonded_neighbours_Å": {"N152": "H155 1.02, H158 1.02, Si93 1.81, Al159 2.18", "H158": "N152 1.02", "Al159": "N101 1.86, N152 2.18, N133 2.24, C160 1.99, Cl164 2.23", "C160": "H162 1.09, H163 1.09, H161 1.10, Al159 1.99"}, "bader_charges_e": {"N152": -1.58, "H158": 0.38, "Al159": 2.48, "C160": -0.67}, "gap_eV": {"r²SCAN+rVV10": 3.95, "HSE06-D3(BJ)": 4.5}, "band_edges_from_the_vacuum_eV": {"r²SCAN+rVV10": {"highest_filled": -4.84, "lowest_empty": -0.88}, "HSE06-D3(BJ)": {"highest_filled": -5.43, "lowest_empty": -0.93}}, "dipole_e_Å": 0.27}, {"state": "the arriving gas", "is": "a molecule of NH₃", "lengths_Å": {"N165–H166": 1.01}, "stiff_vibrations_per_cm": [1669, 1671, 3472, 3592, 3593], "bonded_neighbours_Å": {"N165": "H167 1.01, H166 1.01, H168 1.01", "H166": "N165 1.01"}, "bader_charges_e": {"N165": -1.05, "H166": 0.35}, "homo_lumo_gap_eV": {"r²SCAN+rVV10": 6.23, "HSE06-D3(BJ)": 6.76}}, {"state": "the path's start", "is": "a minimum", "energy_eV": -0.39, "lengths_Å": {"Al159–N165": 4.26, "H166–N152": 3.17, "H158–C160": 2.72, "N165–H166": 1.02, "N152–H158": 1.02, "Al159–C160": 1.99}, "bonded_neighbours_Å": {"N152": "H158 1.02, H155 1.03, Si93 1.80, Al159 2.14", "H158": "N152 1.02", "Al159": "N101 1.86, N152 2.14, N133 2.28, C160 1.99, Cl164 2.24", "C160": "H162 1.09, H163 1.10, H161 1.10, Al159 1.99", "N165": "H167 1.01, H168 1.01, H166 1.02", "H166": "N165 1.02"}, "bader_charges_e": {"N152": -1.62, "H158": 0.38, "Al159": 2.48, "C160": -0.66, "N165": -1.09, "H166": 0.39, "sum over the atoms from the gas": 0.01}, "gap_eV": {"r²SCAN+rVV10": 3.79, "HSE06-D3(BJ)": 4.29}, "dipole_e_Å": 0.54}, {"state": "saddle 1", "is": "a saddle", "energy_eV": 1.02, "lengths_Å": {"Al159–N165": 4.44, "H166–N152": 3.17, "H158–C160": 1.39, "N165–H166": 1.02, "N152–H158": 1.38, "Al159–C160": 2.21}, "angles_deg": {"H166–N165–Al159": 46, "C160–Al159–N165": 69, "N165–H166–N152": 93, "H158–N152–H166": 84, "N152–H158–C160": 159, "Al159–C160–H158": 54}, "imaginary_wavenumber_per_cm": 1302, "bonded_neighbours_Å": {"N152": "H155 1.02, Si93 1.75, Al159 1.97", "H158": "C160 1.39, Al159 1.79", "Al159": "H158 1.79, N101 1.84, N152 1.97, N133 2.23, C160 2.21, Cl164 2.25", "C160": "H162 1.09, H163 1.09, H161 1.10, H158 1.39, Al159 2.21", "N165": "H167 1.01, H168 1.01, H166 1.02", "H166": "N165 1.02"}, "bader_charges_e": {"N152": -1.82, "H158": 0.34, "Al159": 2.5, "C160": -0.52, "N165": -1.09, "H166": 0.39}, "gap_eV": {"r²SCAN+rVV10": 3.72, "HSE06-D3(BJ)": 4.22}, "dipole_e_Å": 0.61}, {"state": "intermediate 1", "is": "a minimum", "energy_eV": -0.57, "lengths_Å": {"Al159–N165": 4.5, "H166–N152": 2.5, "H158–C160": 1.09, "N165–H166": 1.02, "N152–H158": 4.49, "Al159–C160": 5.27}, "bonded_neighbours_Å": {"N152": "H155 1.02, Si93 1.75, Al159 1.84", "H158": "C160 1.09", "Al159": "N101 1.79, N152 1.84, N133 2.23, Cl164 2.17", "C160": "H161 1.09, H158 1.09, H162 1.09, H163 1.09", "N165": "H167 1.01, H168 1.02, H166 1.02", "H166": "N165 1.02"}, "bader_charges_e": {"N152": -1.95, "H158": 0.01, "Al159": 2.49, "C160": 0.0, "N165": -1.09, "H166": 0.38}, "gap_eV": {"r²SCAN+rVV10": 3.75, "HSE06-D3(BJ)": 4.34}, "dipole_e_Å": 0.38}, {"state": "intermediate 2", "is": "a minimum", "energy_eV": -0.52, "lengths_Å": {"Al159–N165": 3.92, "H166–N152": 3.2, "H158–C160": 1.09, "N165–H166": 1.02, "N152–H158": 6.13, "Al159–C160": 5.15}}, {"state": "saddle 2", "is": "a saddle", "energy_eV": -0.44, "lengths_Å": {"Al159–N165": 3.25, "H166–N152": 3.52, "H158–C160": 1.09, "N165–H166": 1.01, "N152–H158": 6.15, "Al159–C160": 5.16}, "angles_deg": {"H166–N165–Al159": 90, "C160–Al159–N165": 81, "N165–H166–N152": 66, "H158–N152–H166": 48, "N152–H158–C160": 126, "Al159–C160–H158": 50}, "imaginary_wavenumber_per_cm": 100, "bonded_neighbours_Å": {"N152": "H155 1.01, Si93 1.74, Al159 1.83", "H158": "C160 1.09", "Al159": "N101 1.80, N152 1.83, N133 2.24, Cl164 2.19", "C160": "H162 1.09, H161 1.09, H163 1.09, H158 1.09", "N165": "H166 1.01, H167 1.01, H168 1.01", "H166": "N165 1.01"}, "bader_charges_e": {"N152": -1.96, "H158": 0.01, "Al159": 2.49, "C160": -0.01, "N165": -1.08, "H166": 0.38}, "gap_eV": {"r²SCAN+rVV10": 3.62, "HSE06-D3(BJ)": 4.15}, "dipole_e_Å": 0.55}, {"state": "intermediate 3", "is": "a minimum", "energy_eV": -1.53, "lengths_Å": {"Al159–N165": 1.95, "H166–N152": 3.4, "H158–C160": 1.09, "N165–H166": 1.02, "N152–H158": 6.9, "Al159–C160": 5.96}, "bonded_neighbours_Å": {"N152": "H155 1.01, Si93 1.71, Al159 1.78", "H158": "C160 1.09", "Al159": "N152 1.78, N101 1.83, N165 1.95, Cl164 2.19", "C160": "H162 1.09, H163 1.09, H161 1.09, H158 1.09", "N165": "H166 1.02, H168 1.03, H167 1.06, Al159 1.95", "H166": "N165 1.02"}, "bader_charges_e": {"N152": -1.97, "H158": 0.0, "Al159": 2.51, "C160": 0.0, "N165": -1.39, "H166": 0.39}, "gap_eV": {"r²SCAN+rVV10": 3.78, "HSE06-D3(BJ)": 4.27}, "dipole_e_Å": 0.47, "other_bonds_since_the_reactants": "N133–Al159 parted"}, {"state": "saddle 3", "is": "a saddle", "energy_eV": -0.52, "lengths_Å": {"Al159–N165": 1.92, "H166–N152": 1.34, "H158–C160": 1.09, "N165–H166": 1.28, "N152–H158": 6.28, "Al159–C160": 5.13}, "angles_deg": {"H166–N165–Al159": 74, "C160–Al159–N165": 92, "N165–H166–N152": 141, "H158–N152–H166": 65, "N152–H158–C160": 132, "Al159–C160–H158": 48}, "imaginary_wavenumber_per_cm": 1271, "bonded_neighbours_Å": {"N152": "H155 1.02, H166 1.34, Si93 1.74, Al159 2.07", "H158": "C160 1.09", "Al159": "N101 1.83, N165 1.92, N152 2.07, N133 2.24, H166 1.99, Cl164 2.21", "C160": "H162 1.09, H161 1.09, H163 1.09, H158 1.09", "N165": "H167 1.01, H168 1.02, H166 1.28, Al159 1.92", "H166": "N165 1.28, N152 1.34, Al159 1.99"}, "bader_charges_e": {"N152": -1.82, "H158": 0.01, "Al159": 2.52, "C160": -0.01, "N165": -1.48, "H166": 0.48}, "gap_eV": {"r²SCAN+rVV10": 3.89, "HSE06-D3(BJ)": 4.4}, "dipole_e_Å": 0.37}, {"state": "the path's end", "is": "a minimum", "energy_eV": -1.19, "lengths_Å": {"Al159–N165": 1.82, "H166–N152": 1.02, "H158–C160": 1.09, "N165–H166": 2.63, "N152–H158": 6.28, "Al159–C160": 5.06}, "bonded_neighbours_Å": {"N152": "H166 1.02, H155 1.02, Si93 1.80, Al159 2.20", "H158": "C160 1.09", "Al159": "N165 1.82, N101 1.86, N133 2.19, N152 2.20, Cl164 2.23", "C160": "H162 1.09, H163 1.09, H161 1.09, H158 1.09", "N165": "H168 1.01, H167 1.01, Al159 1.82", "H166": "N152 1.02"}, "bader_charges_e": {"N152": -1.57, "H158": 0.01, "Al159": 2.52, "C160": -0.01, "N165": -1.51, "H166": 0.37}, "gap_eV": {"r²SCAN+rVV10": 3.93, "HSE06-D3(BJ)": 4.46}, "dipole_e_Å": 0.27}, {"state": "the surface after the step", "is": "a minimum", "lengths_Å": {"Al159–N165": 1.82, "H166–N152": 1.02, "N165–H166": 2.61}, "bonded_neighbours_Å": {"N152": "H166 1.02, H155 1.02, Si93 1.80, Al159 2.19", "Al159": "N165 1.82, N101 1.86, N152 2.19, N133 2.21, Cl164 2.23", "N165": "H168 1.01, H167 1.01, Al159 1.82", "H166": "N152 1.02"}, "bader_charges_e": {"N152": -1.57, "Al159": 2.52, "N165": -1.52, "H166": 0.37}, "gap_eV": {"r²SCAN+rVV10": 3.95, "HSE06-D3(BJ)": 4.49}, "band_edges_from_the_vacuum_eV": {"r²SCAN+rVV10": {"highest_filled": -4.86, "lowest_empty": -0.91}, "HSE06-D3(BJ)": {"highest_filled": -5.45, "lowest_empty": -0.97}}, "dipole_e_Å": 0.25}, {"state": "the leaving gas", "is": "a molecule of CH₄", "lengths_Å": {"H158–C160": 1.09}, "bonded_neighbours_Å": {"H158": "C160 1.09", "C160": "H158 1.09, H161 1.09, H162 1.09, H163 1.09"}, "bader_charges_e": {"H158": -0.01, "C160": 0.02}, "homo_lumo_gap_eV": {"r²SCAN+rVV10": 9.73, "HSE06-D3(BJ)": 10.18}}]}, "structures": {"about": "Positions in Å of the reacting groups and the atoms that hold them, with the vacuum along +z. The slab is periodic in its plane, so two bonded atoms may be printed a cell apart. The minima and saddles are r²SCAN+rVV10's.", "the path's start": "Si93 7.71 8.95 12.99; N101 4.58 10.08 12.98; N133 2.30 9.07 14.43; N152 6.68 9.06 14.47; H155 7.06 8.43 15.17; H158 6.86 10.00 14.83; Al159 4.56 9.28 14.66; C160 4.62 10.37 16.33; H161 3.67 10.82 16.63; H162 5.36 11.18 16.32; H163 4.90 9.69 17.15; Cl164 4.43 7.26 15.63; N165 7.56 7.42 17.04; H166 6.59 7.10 16.95; H167 8.06 6.71 17.55; H168 7.53 8.24 17.63", "saddle 1": "Si93 7.65 8.95 13.03; N101 4.58 10.10 12.96; N133 2.37 9.06 14.40; N152 6.55 8.84 14.39; H155 6.94 8.16 15.04; H158 6.05 9.78 15.26; Al159 4.60 9.08 14.49; C160 5.20 10.37 16.18; H161 4.12 10.55 16.29; H162 5.67 11.36 16.18; H163 5.50 9.82 17.08; Cl164 4.28 7.39 15.93; N165 7.60 7.03 17.03; H166 6.59 6.99 16.96; H167 7.88 6.33 17.71; H168 7.83 7.93 17.45", "saddle 2": "Si93 7.61 8.93 13.06; N101 4.60 10.16 12.89; N133 2.50 8.94 14.35; N152 6.45 8.77 14.35; H155 6.83 8.26 15.14; H158 1.16 9.96 17.25; Al159 4.71 9.33 14.49; C160 0.17 9.69 16.90; H161 -0.15 10.38 16.12; H162 -0.53 9.73 17.73; H163 0.18 8.68 16.50; Cl164 4.38 10.08 16.51; N165 5.10 6.92 16.64; H166 5.12 7.60 17.39; H167 4.13 6.68 16.47; H168 5.55 6.07 16.97", "saddle 3": "Si93 7.66 8.96 13.06; N101 4.53 10.09 12.94; N133 2.33 9.04 14.41; N152 6.61 8.97 14.45; H155 7.07 9.45 15.22; H158 1.15 10.26 17.26; Al159 4.56 9.23 14.56; C160 0.13 9.92 17.06; H161 -0.28 10.44 16.20; H162 -0.49 10.12 17.93; H163 0.14 8.84 16.86; Cl164 4.42 10.31 16.49; N165 4.82 7.49 15.33; H166 5.99 7.92 15.02; H167 4.66 7.52 16.33; H168 4.52 6.58 14.99", "the path's end": "Si93 7.71 8.99 13.01; N101 4.57 10.06 12.98; N133 2.32 9.00 14.40; N152 6.70 9.23 14.47; H155 6.80 10.21 14.73; H158 1.16 10.13 17.30; Al159 4.50 9.11 14.57; C160 0.15 9.83 17.04; H161 -0.22 10.42 16.20; H162 -0.50 9.99 17.90; H163 0.14 8.77 16.77; Cl164 4.41 10.28 16.46; N165 4.78 7.40 15.14; H166 7.07 8.69 15.24; H167 5.24 7.39 16.05; H168 4.11 6.65 15.15"}, "run_times": ["search for the lowest product with the learned potential PET-MAD and D3(BJ), 2 runs (168 to 169 atoms): 735 to 979 s each on 16 vCPUs (AMD EPYC).", "first guesses at the step's saddles with the learned potential PET-MAD and D3(BJ), 2 runs (168 to 169 atoms): 449 to 684 s each on 16 vCPUs (AMD EPYC, Intel Xeon).", "relaxations with a learned potential, and not DFT, 3 runs (163 to 168 atoms): 44 to 58 s each on one shared H100.", "checks of the proposed structures with the learned potential PET-MAD and D3(BJ), 3 runs (168 to 169 atoms): 44 to 891 s each on 8 vCPUs (Intel Xeon).", "r²SCAN+rVV10 relaxation in our DFT code, with the learned potential PET-MAD choosing the steps, 16 runs (159 to 168 atoms): 33 to 99 s each on 16 vCPUs (AMD EPYC, Intel Xeon).", "r²SCAN+rVV10 single point in our DFT code, with a search for lower electronic states, 24 runs (159 to 168 atoms): 46 to 138 s each on 16 vCPUs (AMD EPYC, Intel Xeon).", "r²SCAN+rVV10 relaxation of a molecule in our DFT code, with the learned potential PET-MAD choosing the steps, 4 runs (4 to 10 atoms): 14 to 32 s each on 8 vCPUs (AMD EPYC, Intel Xeon).", "r²SCAN+rVV10 single point of a molecule in our DFT code, with a search for lower electronic states, 4 runs (4 to 10 atoms): 14 to 33 s each on 8 vCPUs (AMD EPYC, Intel Xeon).", "search for the step's paths with the learned potential PET-MAD and D3(BJ) (168 atoms): 13,628 s on 16 vCPUs (AMD EPYC).", "searches for saddles and their ends with a learned potential, and not DFT, 3 runs (168 atoms): 26 to 736 s each on one shared H100.", "turning groups about their bonds, with no energies: 3 s on 4 vCPUs (AMD EPYC).", "r²SCAN+rVV10 search for saddles and their ends in our DFT code, with the learned potential PET-MAD choosing the steps (168 atoms): 2,378 s on 16 vCPUs (AMD EPYC).", "rev-vdW-DF2 single point in our DFT code, with a search for lower electronic states, 2 runs (163 to 164 atoms): 41 to 68 s each on 16 vCPUs (AMD EPYC).", "RPBE single point in our DFT code, with a search for lower electronic states, 2 runs (163 to 164 atoms): 27 to 42 s each on 16 vCPUs (AMD EPYC).", "HSE06-D3(BJ) single point in our DFT code, with a search for lower electronic states (163 atoms): 23 s on one H100.", "ωB97M-V single point in our DFT code, with a search for lower electronic states (163 atoms): 24 s on one H100.", "rev-vdW-DF2 single point of a molecule in our DFT code, with a search for lower electronic states, 2 runs (4 to 5 atoms): 11 to 31 s each on 8 vCPUs (AMD EPYC, Intel Xeon).", "RPBE single point of a molecule in our DFT code, with a search for lower electronic states, 2 runs (4 to 5 atoms): 7 to 22 s each on 8 vCPUs (AMD EPYC, Intel Xeon).", "HSE06-D3(BJ) single point of a molecule in our DFT code, with a search for lower electronic states, 2 runs (4 to 5 atoms): 15 to 33 s each on 8 vCPUs (AMD EPYC, Intel Xeon).", "ωB97M-V single point of a molecule in our DFT code, with a search for lower electronic states, 2 runs (4 to 5 atoms): 38 to 46 s each on 8 vCPUs (AMD EPYC).", "HSE06-D3(BJ) single point in our DFT code, with a search for lower electronic states (164 atoms): 14 s on one H200.", "ωB97M-V single point in our DFT code, with a search for lower electronic states (164 atoms): 26 s on one H200.", "rev-vdW-DF2 single points on 8 structures in our DFT code, with a search for lower electronic states (168 atoms): 509 s on 16 vCPUs (AMD EPYC).", "RPBE single points on 8 structures in our DFT code, with a search for lower electronic states (168 atoms): 351 s on 16 vCPUs (AMD EPYC).", "HSE06-D3(BJ) single points on 8 structures in our DFT code, with a search for lower electronic states (168 atoms): 116 s on one H200.", "ωB97M-V single points on 8 structures in our DFT code, with a search for lower electronic states (168 atoms): 182 s on one H100.", "r²SCAN+rVV10 force constants by finite differences in our DFT code, 9 runs (163 to 168 atoms): 791 to 1,463 s each on 16 vCPUs (AMD EPYC).", "r²SCAN+rVV10 force constants by finite differences in our DFT code, 2 runs (4 to 5 atoms): 47 to 77 s each on 8 vCPUs (AMD EPYC).", "single points of a molecule or a capped cluster in HSE06-D3(BJ), ωB97M-V, r²SCAN+rVV10, in a triple-zeta basis, in our DFT code, 11 runs (4 to 27 atoms): 4 to 31 s each on 8 vCPUs (AMD EPYC, Intel Xeon).", "CCSD(T) of a molecule or a capped cluster in a triple-zeta basis, with MP2 in a quadruple-zeta one, in our DFT code, 9 runs (22 to 27 atoms): 155 to 329 s each on 16 vCPUs (AMD EPYC, Intel Xeon).", "CCSD(T) of a molecule or a capped cluster in a triple-zeta basis, with MP2 in a quadruple-zeta one, in our DFT code, 2 runs (4 to 5 atoms): 5 to 7 s each on 8 vCPUs (AMD EPYC, Intel Xeon)."]}